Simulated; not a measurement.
{"reaction": "SbH3 + NH3 → SbH2(NH2) + H2", "what": "Exchange of H in antimony trihydride with NH3, in the gas", "ligands": {"NH2": "amido"}, "about": "Each species is calculated as one uncharged molecule in vacuum, in its lowest form found, whatever its form in a real solid, liquid or vapour. Molecules are chosen to fill series, and some have never been made.", "series": ["Exchange of H in MH3 with NH3, in the gas", "Exchange of X in SbX3 with NH3, in the gas", "Exchange of H in SbH3 with a co-reactant, in the gas"], "method": {"program": "The DFT code, in Gaussian basis sets, with all electrons and scalar relativity (X2C).", "structures": "Shapes, conformers and spins were searched with the learned potential OrbMol-v2. The lowest few of each spin were then relaxed in PBE0-D3(BJ), which also gave the harmonic vibrations. That used x2c-TZVPPall on C and H, and the energies' basis on other atoms.", "energies": "Single points on those structures, each with a search for lower electronic states, in x2c-TZVPPall (quadruple zeta from K on) with added diffuse functions, and with no counterpoise correction. Open shells are unrestricted, and so is a singlet where that lowers it. Each species has the spin that is lowest in ωB97M-V, which is the main method. ωB97M(2) is a double hybrid.", "CCSD(T)": "On restricted Hartree–Fock orbitals, in x2c-TZVPPall, plus MP2's change on going to x2c-QZVPPall with added diffuse functions. Hf to Hg instead have cc-pwCVTZ-PP and cc-pwCVQZ-PP, with core potentials. The valence is correlated, with any shells just under it, and the rest is frozen. It isn't extrapolated to a complete basis.", "thermal_terms": "An ideal gas at 1 bar, of rigid rotors with PBE0-D3(BJ)'s unscaled harmonic vibrations. The entropy of modes under about 100 cm⁻¹ is damped by Grimme's formula. Only one conformer counts, so entropies and free energies of floppy molecules are rough. All the methods share these terms, and the spin–orbit shift.", "charges_and_bond_orders": "Intrinsic charges and spin populations come from the DFT code's own form of intrinsic atomic orbitals, and bond orders are Wiberg–Mayer indices in similar orbitals.", "spin_orbit_coupling": "Its shift is that of self-consistent two-component PBE0, in a triple-zeta basis with spin–orbit core potentials on heavy atoms. A light degenerate radical has its first-order lowering instead, and a free F, Cl or Br atom has its hydride's shift plus that lowering (an atom's from the DFT code's built-in PBE atom)."}, "check_against_measurements": "This reaction counts as unchecked, as the check had too few cases like it. On 30 measured exchange enthalpies (nearly all the mean, per ligand, of replacing all of a centre's halides, methyls or hydrides with HF or water), ωB97M-V is off by a mean of 5 kJ/mol (11%), and passes the marks that were set beforehand.", "check_of_the_search": "Of 139 random reactions that were searched again, with 2.5 times the effort and other random starts, 0 of 263 species and 2 of 32 saddles came out over 4 kJ/mol lower. The largest fall in a barrier was 41 kJ/mol (13%). The reaction enthalpies moved by a mean of 0.1 kJ/mol (0.04%). That leaves out 1 whose repeat hadn't ended.", "products_less_reactants": {"enthalpy_at_298_K_kJ_per_mol": {"ωB97M-V": 37.9, "PBE0-D3(BJ)": 41.3, "r²SCAN-D4": 35.0, "ωB97M(2)": 36.5, "CCSD(T)": 36.6}, "agreement": "The 5 values agree on its sign. They span 6 kJ/mol, or 17% of ωB97M-V's.", "its_parts_kJ_per_mol": {"ωB97M-V electronic energy": 48.5, "spin–orbit shift": 0.1, "PBE0-D3(BJ) zero-point energy": -12.1, "heating to 298 K": 1.4}, "PBE0-D3(BJ)_entropy_at_298_K_J_per_mol_K": -10, "ωB97M-V_Gibbs_energy_at_1_bar_kJ_per_mol": {"298 K": 41, "500 K": 42, "700 K": 42}, "D3(BJ)_dispersion's_part_of_PBE0's_value_kJ_per_mol": -2.9}, "barrier": {"path": "One step, in the reactant's spin, in which one molecule of the co-reactant binds to the centre, and passes a hydrogen to the leaving ligand's donor atom. No other mechanism was searched, and one may be faster. Any complex of the two reactants isn't calculated here. Where a Lewis acid meets a base such as NH3 or H2O, the barrier from their complex can be higher by 100 kJ/mol or more.", "search": "It's the lowest found in 16 tries with the learned potential OrbMol-v2, refined in PBE0-D3(BJ). It was followed downhill to both sides in PBE0-D3(BJ) too.", "check_against_measurements": "This kind of step is unchecked, as the check had no such case. A check on 9 measured activation energies (of β-hydride elimination from alkyls of B, Al and Ga, and of the decay of SiH4, Si2H6 and GeH4) missed its marks, as only 5 gave a saddle in PBE0. With ωB97M-V added for such saddles, 9 of the same cases give one, and ωB97M-V is off by a mean of 10 kJ/mol (6.3%), and most on Si2H6, whose saddle lies under its products. Its changes between like molecules are 83% off, and too few are clear for a verdict.", "from_the_separate_reactants_to_the_saddle_without_tunnelling": {"enthalpy_at_298_K_kJ_per_mol": {"ωB97M-V": 186.1, "PBE0-D3(BJ)": 169.2, "r²SCAN-D4": 165.3, "ωB97M(2)": 189.9, "CCSD(T)": 191.9}, "agreement": "The 5 values agree on its sign. They span 27 kJ/mol, or 14% of ωB97M-V's.", "its_parts_kJ_per_mol": {"ωB97M-V electronic energy": 197.0, "spin–orbit shift": 0.2, "PBE0-D3(BJ) zero-point energy": -4.7, "heating to 298 K": -6.3}, "PBE0-D3(BJ)_entropy_at_298_K_J_per_mol_K": -133, "ωB97M-V_Gibbs_energy_at_1_bar_kJ_per_mol": {"298 K": 226, "500 K": 252, "700 K": 278}, "D3(BJ)_dispersion's_part_of_PBE0's_value_kJ_per_mol": -7.5}, "saddle_in_PBE0-D3(BJ)": {"imaginary_wavenumber_cm⁻¹": 1402, "breaking": [{"bond": "N–H", "length_Å": 1.209, "order": 0.51}, {"bond": "Sb–H", "length_Å": 2.261, "order": 0.27}], "forming": [{"bond": "H–H", "length_Å": 1.14, "order": 0.36}, {"bond": "Sb–N", "length_Å": 2.176, "order": 0.63}], "moving_hydrogen's_intrinsic_charge_e": 0.23, "centre's_intrinsic_charge_e": 0.58, "atoms_Å": "Sb 0.000 0.000 0.000; H 1.521 0.886 -0.065; H 0.619 -1.136 -1.110; H -0.912 -1.873 0.880; N 0.936 -0.945 1.722; H 0.005 -1.693 1.533; H 1.874 -1.298 1.563; H 0.924 -0.401 2.579"}}, "rates": {"method": "Transition-state theory for this one path, with no tunnelling or recrossing, for a free precursor molecule in 100 Pa of the co-reactant. It's capped where the step or its reverse would outrun the collisions of hard spheres 5 Å across. Where the two bind by over about 90 kJ/mol, most of the precursor can be held as their complex, and reacts more slowly than this. It's the forward rate alone, in the high-pressure limit, so a small molecule at a reactor's pressure can be far slower, and a surface far faster. The rates aren't checked against measurements, and an error of 10 kJ/mol changes one 8-fold at 300 °C. The methods share their entropies, whose error can be tenfold too, and isn't in the spread.", "200 °C": {"log10_of_the_rate_per_s": {"ωB97M-V": -17.5, "PBE0-D3(BJ)": -15.6, "r²SCAN-D4": -15.2, "ωB97M(2)": -17.9, "CCSD(T)": -18.1}, "spread_across_methods_in_powers_of_ten": 2.9, "in_ωB97M-V": {"set_by": "the saddle", "ΔH_kJ_per_mol": 186, "log10_of_the_prefactor_of_exp(−ΔH/RT)_per_s": 3.1}}, "300 °C": {"log10_of_the_rate_per_s": {"ωB97M-V": -13.8, "PBE0-D3(BJ)": -12.3, "r²SCAN-D4": -11.9, "ωB97M(2)": -14.1, "CCSD(T)": -14.3}, "spread_across_methods_in_powers_of_ten": 2.4, "in_ωB97M-V": {"set_by": "the saddle", "ΔH_kJ_per_mol": 187, "log10_of_the_prefactor_of_exp(−ΔH/RT)_per_s": 3.3}}, "400 °C": {"log10_of_the_rate_per_s": {"ωB97M-V": -11.2, "PBE0-D3(BJ)": -9.9, "r²SCAN-D4": -9.6, "ωB97M(2)": -11.5, "CCSD(T)": -11.6}, "spread_across_methods_in_powers_of_ten": 2.1, "in_ωB97M-V": {"set_by": "the saddle", "ΔH_kJ_per_mol": 188, "log10_of_the_prefactor_of_exp(−ΔH/RT)_per_s": 3.4}}}, "species": [{"species": "SbH3", "name": "antimony trihydride", "formula": "H3Sb", "spin": "singlet", "starts_relaxed": {"by the learned potential": 16, "by DFT, until clearly higher": 3}, "in_PBE0-D3(BJ)": {"bonds_to_the_centre": [{"ligand": "H", "count": 3, "distances_Å": {"Sb–H": 1.708}, "bond_order": 0.99, "relaxed_force_constant_N_per_m": 228, "ligand's_intrinsic_charge_e": -0.09}], "angles_degrees": {"H–Sb–H": [92]}, "centre's_charge_e": {"intrinsic": 0.26, "Bader": 0.97}, "dipole_moment_D": 0.26, "highest_filled_level_eV": -7.52, "orbital_gap_eV": 7.17, "zero_point_energy_kJ_per_mol": 50.2, "entropy_at_298_K_J_per_mol_K": 233, "strongest_harmonic_infrared_bands_[cm⁻¹,km/mol]": [[799, 57], [842, 38], [1971, 459]], "atoms_Å": "Sb 0.000 0.000 0.000; H 1.153 -0.791 -0.980; H -1.027 0.261 -1.340; H -0.774 -1.479 0.363"}}, {"species": "NH3", "name": "ammonia", "formula": "H3N", "smiles": "N", "spin": "singlet"}, {"species": "SbH2(NH2)", "name": "amidodihydridoantimony", "formula": "H4NSb", "spin": "singlet", "starts_relaxed": {"by the learned potential": 24, "by DFT, until clearly higher": 3}, "in_PBE0-D3(BJ)": {"bonds_to_the_centre": [{"ligand": "H", "count": 1, "distances_Å": {"Sb–H": 1.724}, "bond_order": 0.94, "relaxed_force_constant_N_per_m": 209, "ligand's_intrinsic_charge_e": -0.13}, {"ligand": "H", "count": 1, "distances_Å": {"Sb–H": 1.711}, "bond_order": 0.96, "relaxed_force_constant_N_per_m": 224, "ligand's_intrinsic_charge_e": -0.11}, {"ligand": "NH2", "count": 1, "distances_Å": {"Sb–N": 2.038}, "bond_order": 0.91, "relaxed_force_constant_N_per_m": 242, "ligand's_intrinsic_charge_e": -0.35}], "angles_degrees": {"H–Sb–H": [90], "H–Sb–N": [93, 99]}, "centre's_charge_e": {"intrinsic": 0.59, "Bader": 1.2}, "dipole_moment_D": 1.03, "highest_filled_level_eV": -7.33, "orbital_gap_eV": 6.42, "zero_point_energy_kJ_per_mol": 102.3, "entropy_at_298_K_J_per_mol_K": 284, "strongest_harmonic_infrared_bands_[cm⁻¹,km/mol]": [[522, 128], [699, 51], [849, 40], [1901, 228], [1955, 180]], "atoms_Å": "Sb 0.000 0.000 0.000; H -0.971 -1.294 -0.595; H -1.138 0.297 1.243; N -0.705 1.509 -1.175; H -1.654 1.370 -1.495; H -0.119 1.639 -1.989"}}, {"species": "H2", "name": "hydrogen", "formula": "H2", "smiles": "[H][H]", "spin": "singlet"}], "run_times": ["search over shapes, conformers and spins, with the learned potential OrbMol-v2, 4 runs (2 to 6 atoms): 10 to 42 s each on 4 vCPUs (AMD EPYC).", "PBE0-D3(BJ) relaxations and vibrations, in the DFT code, 4 runs (2 to 6 atoms): 3 to 89 s each on 4 vCPUs (AMD EPYC).", "single points in four functionals, with PBE0's charges and bond orders, in the DFT code, 5 runs (2 to 8 atoms): 10 to 53 s each on 4 vCPUs (AMD EPYC).", "PBE0 single points without and with spin–orbit coupling, in the DFT code, 5 runs (2 to 8 atoms): 3 to 6 s each on 4 vCPUs (AMD EPYC).", "CCSD(T) in a triple-zeta basis, and MP2 in a quadruple-zeta one, in the DFT code, 3 runs (2 to 4 atoms): 3 to 7 s each on 4 vCPUs (AMD EPYC).", "CCSD(T) in a triple-zeta basis, and MP2 in a quadruple-zeta one, in the DFT code, 2 runs (6 to 8 atoms): 14 to 15 s each on 8 vCPUs (AMD EPYC).", "search for the saddle point, with the learned potential OrbMol-v2 (8 atoms): 140 s on 4 vCPUs (AMD EPYC).", "PBE0-D3(BJ) saddle search and vibrations, in the DFT code (8 atoms): 142 s on 4 vCPUs (AMD EPYC)."]}